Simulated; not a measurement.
{"formula": "YVO3", "space_group": "Imma", "property": "refractive index and optical absorption", "method": {"name": "r²SCAN+U by independent particles, moved to HSE06's gap, without excitons, local fields, phonons or spin–orbit coupling", "program": "dft", "known_error": "We have no test on magnets, and in our tests on 54 other crystals with direct gaps over 1.2 eV, it missed the refractive index measured below the gap by 3% on average."}, "notes": ["The onsets share the error of HSE06's gap. In our tests on seven magnetic oxides of Ti or V, HSE06's gap was 0.9 to 2.2 eV wider than the measured one.", "The remaining notes are on the crystal's structure and ground state.", "In our tests on oxides, the gap in r²SCAN with a U missed measured ones by 0.5 eV on average, and was about as often too wide as too narrow.", "r²SCAN+U can choose the wrong magnetic order, or give one to a crystal that really has none.", "With a U, an order of the d orbitals can distort a crystal far more than it really does."], "caution": "Some of these results are doubtful; see the notes after them.", "structure": {"cell": {"a": 5.343, "b": 7.89, "c": 5.389}, "sites": [["Y", "4e", 0, 0.25, 0.4794], ["V", "4a", 0, 0, 0], ["O", "4e", 0, 0.25, 0.8857], ["O", "8g", 0.25, 0.0664, 0.25]], "relaxed_in": "r²SCAN+U (U = 1 eV on V)", "starting_structure": "a calculated one from the Open Quantum Materials Database"}, "values": {"refractive_index_at_long_wavelengths": 2.21, "electronic_permittivity": 4.86, "refractive_index_at_589_nm": 2.35, "refractive_index_at_589_nm_by_polarisation": {"along a": 2.43, "along b": 2.1, "along c": 2.5}, "birefringence_at_long_wavelengths": 0.247, "birefringence_at_589_nm": 0.401, "abbe_number": null, "onset_of_direct_absorption_at_1_per_μm_eV": 2.74, "onset_above_band_gap_eV": 0.13, "onset_of_direct_absorption_at_10_per_μm_eV": 2.83, "direct_absorption_at_589_nm_per_μm": 0, "efficiency_of_an_ideal_solar_cell_0.5_μm_thick_by_direct_absorption_percent": 7.3}, "ground_state": {"method": "r²SCAN+U", "program": "dft", "energy_above_hull_meV_per_atom": 60, "magnetic_order": "antiferromagnetic"}, "notes_on_the_results": {"notes": ["Every transition is moved up by 1.45 eV, which makes the least direct gap 2.71 eV, as in HSE06. The band gap in HSE06 is 2.61 eV, and without phonons nothing is absorbed between the two.", "The transition across r²SCAN+U's least direct gap is forbidden or nearly so: its Kane energy 2|p|²/m is under 0.01 eV. No transition at that point up to 3.0 eV higher has a mean Kane energy of 1 eV.", "Some polarisation reaches 1 per μm at 2.73 eV, but from 3.74 to 4.03 eV none does, and only at 4.14 eV do they all. By axis, it is first reached at 2.73 eV along a, 4.14 eV along b and 2.74 eV along c. In between, the strongest absorption falls back to 0.62 per μm, at 4.00 eV.", "Up to 10 eV, the mean ε₂, smoothed by 0.1 eV, has peaks of 5.2 at 3.0 eV and 2.1 at 5.8 eV.", "The mean index rises by 0.2363 from 656 to 486 nm, for an Abbe number of 5.7, which doesn't count, since the crystal absorbs at or near those wavelengths.", "Sunlight (AM1.5G) offers 5.0 mA/cm² above the band gap of 2.61 eV, of which a film 500 nm thick on a mirror, with no reflection at its front, absorbs 3.5 by direct transitions. With only the radiative loss of a perfect absorber with that gap, a film's efficiency would be 7.3%. That is as uncertain as the absorption near the edge.", "The shift exceeds the gap that it corrects, so the strength of the absorption near the edge is uncertain. Where that absorption is strong, the index is uncertain too, even at long wavelengths. In a magnet one shift for all transitions is crude, and those within an ion's own shell, which colour many such crystals, are missing.", "A weaker band lies below the main absorption, and the onset at 1 per μm may be either's.", "The remaining notes are on the crystal's structure and ground state.", "The crystal's relaxation began in space group R-3c with 10 atoms in the primitive cell, and didn't keep that symmetry.", "The crystal lies 60 meV per atom above another structure of this formula, a measured one (COD 1531189) in space group Pnma."]}, "run_times": {"this_property": ["HSE06 single point with band energies (20 atoms, 36 k-points, bands at 10 k-points, spin-polarised): 85 s on 16 vCPUs (AMD EPYC).", "r²SCAN+U single point with independent-particle optics (20 atoms, 192 k-points, 177 bands, k·p interpolation between the k-points, spin-polarised): 92 s on 16 vCPUs (AMD EPYC).", "r²SCAN+U single point with independent-particle optics (20 atoms, 192 k-points, 1 k-point for the optics, 65 empty bands, spin-polarised): 31 s on 16 vCPUs (AMD EPYC).", "Together these used 55 vCPU-minutes."]}}